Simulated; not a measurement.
{"film": "Cu", "face": "Cu(111)", "precursor": "[CuCl]3", "co_reactants": ["(CH3)3CNH2"], "about": "A calculated cycle of thermal atomic layer deposition (ALD), in growth on one face of the film itself, so it says nothing of nucleation on another material. Its values are calculated, and use a measurement only where they say so. The precursor and the process may never have been tried, and volatility wasn't calculated. * marks an adsorbed species, (g) a gas and (s) a solid. Formulas show which atoms are joined, and no multiple bonds.", "caveat": "In rev-vdW-DF2's tests of this slab with Cl, CO and an adatom, a finer k-mesh than the energies' moved an energy of adsorption by up to 0.02 eV (1.4%), a wider cell (where the site was the same) by 0.03 eV (2.2%), and more held layers by 0.04 eV (3.0%), where the percentages are of those energies' mean size.", "series": ["Thermal ALD on Cu(111) with (CH3)3CNH2, in which the metal's precursor changes", "Thermal ALD on Cu(111) from [CuCl]3, in which the co-reactant changes", "Thermal ALD from [CuCl]3 and (CH3)3CNH2, in which the film or its face changes"], "conditions": "[CuCl]3 at 10 Pa for 2 s, then (CH3)3CNH2 at 100 Pa for 10 s, each followed by 5 s in vacuum. Single CuCl units are in equilibrium with larger molecules, which are taken to land as such units with no barrier.", "method": {"slab": "The slab was cut from the crystal at rev-vdW-DF2's lattice (a = 3.608 Å), and is 6.2 Å thick, with its lowest 50% of atoms held.", "dft": "Plane-wave PAW DFT in our DFT code. Each adsorbed fragment and each step was calculated alone on a slab about 11 to 14 Å wide. Learned potentials proposed poses and paths, and rev-vdW-DF2 gave the structures and the adsorbates' harmonic vibrations. r²SCAN+rVV10, optB88-vdW and RPBE are single points on those. optB88-vdW is close kin to rev-vdW-DF2, so their agreement shows little. RPBE has no dispersion, and can leave a molecule unbound on those structures, which acts as a false barrier to its landing, so its kinetics means little for bulky precursors.", "network": "The steps were listed by rule: the loss of each ligand, the scissions of small fragments, chosen transfers of H and of ligands, and the ways to volatile products. A step outside that list may be faster. A metal complex or silane that any of our cycles doses is taken only in the pose in which it lands, even where a step makes it on the face. Some have a form that is lower by 0.2 to about 2 eV, so such a step can be far too slow. A larger ligand breaks down only by the one or two routes that a rough search with the learned potential PET-MAD found easiest, and takes H in one order. That choice matters: for one Ru precursor, adding other cycles' carbon fragments cut the growth 7 to 600 times, and the precursor's own deposition thousands of times.", "rates": "Harmonic transition-state theory, on the adsorbates' own modes less a saddle's lowest, with those under 50 cm⁻¹ raised to that, and ideal gases with their full entropy. There's no tunnelling, and equivalent paths count once. Diffusion and a molecule's landing in its adsorbed state are assumed to have no barrier. An atom joins or leaves a solid, with no barrier, as a bare adatom. On a flat face a lone one usually lies well above the solid, so the last ligand may leave more easily at a real step or island. A metal atom can also do so with one of the face's O, as at a kink, and in a further run with one halogen. Either can give etching, which may or may not be real. Where DFT's layers of a compound film's own elements, or of Al or Zn, gather into islands, atoms also pass straight between those and the solids, which can speed etching as well as growth, though a step's values are a lone adatom's. Other atoms first have to leave theirs.", "simulation": "Our own mean-field rate equations, with 15 sites a nm² and nothing fitted to measurements, ran from the clean face for up to 100 cycles. Residues can go on building up for thousands, so even a growth that isn't marked as still changing may later fall, or stop. By-products never return, one with a metal, Si or B but no C or H leaves no faster than its vapour pressure in that functional allows (where it isn't also a reactant, and the calculated solids and 100 Pa of O2 can make it up; RPBE's is often many powers of ten above the others', and can give false etching), and the face keeps its structure. In a cycle, residues stay on top and block the face, and a solid that their chemical potentials favour is only noted. The precursor was also run by itself, on the steps that all its cycles on this face share, and once more with its metal's carbides, nitrides, oxides and phosphides free to grow and one atomic layer of the film within reach. Any carbon of its own can also become graphite, with no barrier, in a third such run, and in no other. In those three its own O, and its N except on a nitride, are crowded as its other fragments are. No other solid has a surface of its own, so the model can miss the growth of an oxide that ends a real window. The cycles ended sooner only where they repeated exactly, or were very slow to integrate. Any others are marked as still changing if their deposit varied by over 5% plus 0.005 atoms a nm² in the last 30, unless they swing. A swing's mean can depend on the time steps. Bare foreign adatoms that are under 1e-20 a site name no solid, unless the face also holds islands of them, or bare carbon chains.", "crowding": "A fragment's binding weakens as in DFT's layers of it, or of one with the same two or more atoms other than H, and steeply beyond the densest, which a small cell can make too sharp for a large ligand. Any other, and NH3, is raised by the layer's spreading pressure times its van der Waals footprint, and if it's volatile by at most its binding. Any attraction in DFT's layers is left out, unless single atoms gather into islands. A gas with a calculated vapour pressure counts as volatile above 1e-4 Pa, a sharp switch that can itself start or stop the growth. Only this cycle's own layers lend their curves, so another cycle on this face may crowd the same fragment differently. A molecule that may lie on top of the layer takes almost no room, so one that evaporates slowly can pile up past a layer. A metal complex's saddle is raised as its reactants are, and any other by the mean of its two sides. There are no hydrogen bonds between unlike species, so NH3 and H2O are hindered too much. In 5678 of our rev-vdW-DF2 calculations of a fragment or a saddle in a layer of another, made after this rule was chosen, the mean rise was 0.52 eV, and 0.80 eV by this rule, whose mean error was 0.50 eV (77% of the rises' mean size). 40% of those layers were of O, CO, Cl or F, and 75% on pure metals. A full layer can jam, since a step's products need their whole size in it, which can give a false lack of growth. Growth can be very sensitive to those sizes: making one residue 7% smaller cut one cycle's a hundredfold, and giving fragments that differ only in H their own sizes, in place of one, moved some onsets by over 200 K, in several functionals alike. The model also assumes that H crowds only H, that bare metal atoms crowd only each other, that a co-reactant's own O, N, halogen, Si, B, Al or Zn species crowd only each other (but for O beside a halide or oxide precursor), and that all the rest crowd each other. In DFT's layers those groups do crowd each other. The assumption stands in for a real layer's defects and for reactions on top of it, so the groups' amounts can add up to more than a real face holds. One further run has a single group. Where a layer was calculated in two cells, and its lone fragment binds more strongly in the wider one than in the narrower, that gain is left out, as is any smaller repulsion."}, "checks_against_measurements": ["This model missed our pass mark against published processes (70% of each outcome right, and temperatures within 50 K, better than guessing their median and 75% in order). So did an earlier version, whose cases guided its changes. It ran at its own doses, on flat faces, and is fitted to no case, but wasn't built blind to any. Growth counted, self-limited or not, at any temperature that the paper tried, unless one foreign solid stayed favoured. The figures are rev-vdW-DF2's. Its new cases are too few for a pass. Of 6 processes that grew the metal, it grew it in 3, but all of those are just old cases with one more dose. In 6 that grew an oxide or a nitride, it grew no metal, but nothing else either. For 7 precursors, its temperatures of decomposition were a mean 219 K from the published ones (42% of the absolute temperature; +162 K with its sign), or 120 K (23%; +40 K) if their carbon can become graphite, against 85 K for guessing their median. Many of the published ones are only upper bounds, and one is disputed. On the old cases, which are no test of the changes, it grew the metal in 19 of the 24 that did (RPBE in 4, and rev-vdW-DF2 in 2 if every adsorbate crowds every other), and wrongly in 3 of the 11 that didn't. It was off by 78 K (16%; +58 K) in 18 lowest reported temperatures of growth, against 47 K for guessing, and by 267 K (50%; +255 K) in 8 of decomposition, or 126 K (24%; +37 K) with graphite, against 86 K. Temperatures outside 50 to 650 °C count as those ends, and without graphite 9 of the 15 precursors didn't decompose below 650 °C. Most of the processes that grew the metal burn the ligands of Ru, Rh or Ir, and none confirms the model's growth from a chloride, or of a silicide or an aluminide.", "The model also missed our pass mark on published processes for Co, Cu, Ni, Pt, W and four nitrides, with no silicide or aluminide among them. They were listed beforehand, but the model was then changed after runs on closely related cycles, and a few weren't calculated. In rev-vdW-DF2 it grew the metal in 13 of 15 that did (7 if every adsorbate crowds every other, and 4 in RPBE), though two of those were only a Cu precursor's own decomposition. The count stayed at 13 until more of nitrogen's steps were added, which made it 14, but that came after these results had been seen, so the gain is no test. It grew the metal in just 2 of 12 more that had been set aside as poorer tests. It grew a conducting nitride in 2 of 10 that did, and only from 450 °C. Of 28 that gave an oxide, another nitride or nothing, it wrongly grew the conductor in 11 (4 with that crowding), and nothing in 14. With O₂ or O₃ as the only co-reactant, all 12 processes of Co, Cu, Ni and W really gave oxides, but it gave the metal in 7. It was off by a mean 122 K (23% of the absolute temperature; +89 K with its sign) in 11 lowest reported temperatures of growth, most of all on the nitrides, against 79 K for guessing their median. In 11 temperatures of decomposition, many only bounds and none on Cu or Ni, it was off by 264 K (51%; +264 K), or 135 K (26%; +84 K) with graphite, against 66 K. Those figures count as 650 °C the 2 that didn't grow below that, and the 7 that didn't decompose (1 with graphite).", "Against the tabulated enthalpies of 26 whole reactions of 12 precursors (halides, carbonyls and RuO₄), for each molecule of precursor, the mean absolute error was 1.57 eV (47% of the mean size) in rev-vdW-DF2, 1.59 (47%) in r²SCAN+rVV10, 1.94 (57%) in optB88-vdW and 1.76 (52%) in RPBE. Every one was too far uphill in every method, so the methods' spread doesn't show this error. VASP repeated three of them in all but RPBE, and was a further 0.05 to 0.36 eV uphill (2% to 13% of the error). In rev-vdW-DF2, 93 differences between them of over 0.3 eV (5.1 on average) were 15% off, and 95% had the right sign. So rev-vdW-DF2 missed our pass mark (0.5 eV and 15%). For 3 that burn two precursors' ligands, the mean absolute error was 5.53 eV (8.9% of the mean size) in rev-vdW-DF2, 4.46 (7.1%) in r²SCAN+rVV10, 5.67 (9.1%) in optB88-vdW and 4.88 (7.8%) in RPBE. So rev-vdW-DF2 missed our pass mark (the same).", "Against 15 barriers of small molecules on Ru, Rh, Ir and NiAl, derived from measurements (three are those of functionals that match molecular beams, one of them RPBE), the mean absolute error was 0.41 eV (46% of the mean size) in rev-vdW-DF2, 0.50 (55%) in r²SCAN+rVV10, 0.35 (39%) in optB88-vdW and 0.16 (18%) in RPBE. On average rev-vdW-DF2 put the 7 from the gas 0.56 eV (77%) too low, the 5 splittings on the surface 0.29 eV (31%) too low and the 3 recombinations 0.28 eV (22%) too high. In rev-vdW-DF2, 29 differences between them of over 0.2 eV (0.87 on average) were 58% off, and 86% had the right sign. So rev-vdW-DF2 missed our pass mark (0.2 eV and 25%, with differences under 50% off and 85% right in sign). RPBE met it. Trends between faces are barely tested. No measured case had a halogen, a precursor or a large ligand, or was on Mo or a silicide.", "Against 9 binding energies of H, O and small molecules on Ru, Rh and Ir, derived from measurements, the mean absolute error was 0.33 eV (29% of the mean size) in rev-vdW-DF2, 0.49 (43%) in r²SCAN+rVV10, 0.33 (29%) in optB88-vdW and 0.29 (25%) in RPBE. In rev-vdW-DF2, all of them were too strong. RPBE's error is mostly that of NH₃ and two alkanes, which it binds too weakly or not at all. In rev-vdW-DF2, 7 differences between them of over 0.2 eV (0.61 on average) were 25% off, and 100% had the right sign. So rev-vdW-DF2 missed our pass mark (0.2 eV and 25%, with differences under 50% off and 85% right in sign). Trends between faces are barely tested. No measured case had a halogen, a precursor or a large ligand, or was on Mo or a compound."], "this_network": {"fragments": 62, "steps": {"with a saddle": 99, "with an estimated top": 2, "dropped, since a fragment of theirs falls apart by itself": 1}, "layers": 12}, "how_steps_are_given": "Each functional's list is the reaction energy and the barrier (electronic, in eV), and log10 of the rate constant per second at 200, 300 and 400 °C. All are for the bare face, and count from reactants that lie apart, so crowding changes them. A rate is the constant times each reactant's coverage, and a landing's is for one site at its dose's pressure. The bonds and the prefactor are rev-vdW-DF2's, and the prefactor goes with the electronic barrier at 300 °C. The lists of fastest steps rank only scissions, chosen transfers and desorption, and not additions or most other reverse steps, which may be faster.", "cycle": {"simulation": "rev-vdW-DF2's at 400 °C", "outcome": "no growth of Cu", "route": "A closed route for one unit of film, which doesn't run at any useful rate. It's pieced together from the commonest steps in any of that simulation's cycles, with a preference for taking up a co-reactant and for ordinary by-products.", "net": {"reaction": "1/3 [CuCl]3(g) + 1/3 (CH3)3CNH2(g) → Cu(s) + 1/3 CH3C(CH2)CH3(g) + 1/6 N2(g) + HCl(g)", "electronic energy, and free energy at 200, 300 and 400 °C with each gas at 1 bar, in eV": {"rev-vdW-DF2": [0.28, -0.36, -0.47, -0.58], "r²SCAN+rVV10": [0.25, -0.39, -0.5, -0.6], "optB88-vdW": [0.31, -0.33, -0.44, -0.55], "RPBE": [0.38, -0.26, -0.37, -0.48]}, "agreement": "The functionals agree on the sign at 300 °C, where they differ by up to 0.13 eV, or 29% of its mean size.", "by_other_methods": {"about": "Enthalpy at 298 K, partly from measurement. The gases and the solid's free atoms are in each method, in Gaussians, with rev-vdW-DF2's vibrations. The atoms condense by their elements' measured enthalpies of sublimation (CRC Handbook, 2000), and a compound forms from its elements in rev-vdW-DF2. It has no spin–orbit coupling, whose lowering of a heavy atom would put deposition further downhill. No rate or simulation uses it. Against the tabulated enthalpies of 12 reductions of gaseous halides and oxides by H₂, the mean absolute error was 0.46 eV (20% of the mean size) in ωB97M-V, 0.55 (23%) in ωB97M(2) and 0.35 (15%) in CCSD(T). So ωB97M-V missed our pass mark (0.5 eV and 15%). On the 26 reactions by which the slabs' methods were checked, the mean absolute error was 0.72 eV (21% of the mean size) in ωB97M-V, 0.85 (25%) in ωB97M(2) and 0.32 (9.4%) in CCSD(T). On the 3 that burn ligands, the mean absolute error was 1.68 eV (2.7% of the mean size) in ωB97M-V, 1.68 (2.7%) in ωB97M(2) and 0.32 (2.1%) in CCSD(T) (on the 1 that gave a value). No scored case had Rh or Ir.", "enthalpy_at_25_°C_eV": {"CCSD(T)": 0.47, "ωB97M-V": 0.35, "ωB97M(2)": 0.5}}}, "doses": [{"dose": "[CuCl]3", "sum": "1/3 [CuCl]3(g) → Cu(s) + Cl*", "steps": [{"step": "[CuCl]3(g) → 3 CuCl*", "times": "1/3", "rev-vdW-DF2": [-1.77, 0.0, 2.9, 3.3, 3.4], "r²SCAN+rVV10": [-2.42, 0.0, 2.6, 3.0, 3.3], "optB88-vdW": [-1.87, 0.0, 2.8, 3.2, 3.4], "RPBE": [-0.22, 0.0, 2.0, 2.0, 2.0]}, {"step": "CuCl* → Cu* + Cl*", "rev-vdW-DF2": [0.05, 0.18, 10.5, 10.8, 11.1], "r²SCAN+rVV10": [0.04, 0.18, 10.4, 10.8, 11.0], "optB88-vdW": [0.07, 0.19, 10.4, 10.8, 11.0], "RPBE": [0.14, 0.25, 9.7, 10.2, 10.5], "bonds_at_the_saddle": "Cu–Cl 3.08 Å", "log10_prefactor": 12.4}, {"step": "Cu* → Cu(s)", "reaction_energy_eV": {"rev-vdW-DF2": -0.81, "r²SCAN+rVV10": -0.97, "optB88-vdW": -0.76, "RPBE": -0.7}}]}, {"dose": "(CH3)3CNH2", "sum": "1/3 (CH3)3CNH2(g) + Cl* → 1/3 CH3C(CH2)CH3(g) + 1/6 N2(g) + HCl(g)", "steps": [{"step": "(CH3)3CNH2(g) → (CH3)3CNH2*", "times": "1/3", "rev-vdW-DF2": [-0.9, 0.0, 5.0, 4.9, 4.9], "r²SCAN+rVV10": [-1.12, 0.0, 5.0, 4.9, 4.9], "optB88-vdW": [-0.99, 0.0, 5.0, 4.9, 4.9], "RPBE": [0.03, 0.03, -0.1, 0.2, 0.5]}, {"step": "(CH3)3CNH2* → CH3C(CH2)(CH3)NH2* + H*", "times": "1/3", "rev-vdW-DF2": [0.83, 1.48, -1.8, 0.7, 2.4], "r²SCAN+rVV10": [0.67, 1.42, -1.1, 1.3, 2.9], "optB88-vdW": [0.89, 1.58, -2.8, -0.2, 1.7], "RPBE": [1.1, 1.77, -4.9, -1.9, 0.2], "bonds_at_the_saddle": "C–H 1.77 Å", "log10_prefactor": 13.7}, {"step": "CH3C(CH2)(CH3)NH2* → CH3C(CH2)CH3* + NH2*", "times": "1/3", "rev-vdW-DF2": [0.12, 1.14, 3.2, 5.3, 6.7], "r²SCAN+rVV10": [0.04, 1.2, 2.6, 4.7, 6.2], "optB88-vdW": [0.06, 1.07, 4.0, 5.9, 7.2], "RPBE": [0.06, 1.01, 4.6, 6.4, 7.7], "bonds_at_the_saddle": "C–N 2.39 Å", "log10_prefactor": 15.3}, {"step": "CH3C(CH2)CH3* → CH3C(CH2)CH3(g)", "times": "1/3", "rev-vdW-DF2": [0.52, 0.52, 10.9, 11.7, 12.2], "r²SCAN+rVV10": [0.72, 0.72, 8.7, 9.9, 10.7], "optB88-vdW": [0.6, 0.6, 10.0, 10.9, 11.6], "RPBE": [-0.34, 0.0, 13.0, 13.1, 13.1], "log10_prefactor": 16.2}, {"step": "NH2* → NH* + H*", "times": "1/3", "rev-vdW-DF2": [0.41, 1.43, -0.4, 2.0, 3.6], "r²SCAN+rVV10": [0.29, 1.42, -0.2, 2.1, 3.7], "optB88-vdW": [0.45, 1.49, -1.1, 1.4, 3.1], "RPBE": [0.52, 1.57, -1.9, 0.7, 2.6], "bonds_at_the_saddle": "N–H 1.62 Å", "log10_prefactor": 14.5}, {"step": "NH* → H* + N*", "times": "1/6", "rev-vdW-DF2": [1.24, 2.1, -7.5, -3.9, -1.3], "r²SCAN+rVV10": [1.18, 2.16, -8.1, -4.4, -1.7], "optB88-vdW": [1.27, 2.15, -8.1, -4.3, -1.7], "RPBE": [1.27, 2.13, -7.8, -4.1, -1.5], "bonds_at_the_saddle": "N–H 1.69 Å", "log10_prefactor": 14.6}, {"step": "NH* + N* → NHN*", "times": "1/6", "rev-vdW-DF2": [0.05, 1.27, -0.1, 2.2, 3.9], "r²SCAN+rVV10": [0.38, 1.43, -1.8, 0.9, 2.7], "optB88-vdW": [0.03, 1.27, -0.1, 2.3, 3.9], "RPBE": [-0.3, 1.25, 0.1, 2.4, 4.0], "bonds_at_the_saddle": "N–N 1.91 Å", "log10_prefactor": 13.4}, {"step": "NHN* → N2* + H*", "times": "1/6", "rev-vdW-DF2": [-1.45, 0.45, 9.3, 10.1, 10.6], "r²SCAN+rVV10": [-1.49, 0.45, 9.3, 10.1, 10.6], "optB88-vdW": [-1.5, 0.43, 9.4, 10.2, 10.7], "RPBE": [-1.84, 0.35, 10.3, 10.9, 11.4], "bonds_at_the_saddle": "N–H 1.06 Å", "log10_prefactor": 14.0}, {"step": "N2* → N2(g)", "times": "1/6", "rev-vdW-DF2": [0.07, 0.07, 12.5, 12.5, 12.5], "r²SCAN+rVV10": [0.1, 0.1, 12.2, 12.2, 12.2], "optB88-vdW": [0.1, 0.1, 12.2, 12.2, 12.2], "RPBE": [-0.06, 0.0, 13.0, 13.1, 13.1], "log10_prefactor": 13.1}, {"step": "Cl* + H* → HCl*", "rev-vdW-DF2": [1.12, 1.33, 0.5, 2.9, 4.6], "r²SCAN+rVV10": [1.51, 1.6, -2.3, 0.6, 2.6], "optB88-vdW": [1.08, 1.33, 0.6, 3.0, 4.6], "RPBE": [0.76, 1.2, 2.0, 4.1, 5.7], "bonds_at_the_saddle": "Cl–H 1.61 Å", "log10_prefactor": 14.7}, {"step": "HCl* → HCl(g)", "rev-vdW-DF2": [0.19, 0.19, 11.7, 11.9, 12.0], "r²SCAN+rVV10": [0.25, 0.25, 11.0, 11.4, 11.6], "optB88-vdW": [0.22, 0.22, 11.3, 11.6, 11.8], "RPBE": [-0.05, 0.0, 13.0, 13.1, 13.1], "log10_prefactor": 13.5}]}]}, "competing_reactions": {"fastest_steps_of_each_reactant_and_ligand": {"CuCl*": [{"step": "CuCl* → Cu* + Cl*", "values": "as above"}, {"step": "CuCl* + H* → Cu* + HCl*", "note": "Its top isn't a converged saddle, but is held where a learned potential's was.", "rev-vdW-DF2": [1.18, 1.18, 1.7, 4.0, 5.6], "r²SCAN+rVV10": [1.54, 1.54, -1.8, 1.1, 3.2], "optB88-vdW": [1.15, 1.16, 2.0, 4.2, 5.8], "RPBE": [0.9, 1.0, 3.7, 5.6, 7.0], "log10_prefactor": 14.4}, {"step": "CuCl* → CuCl(g)", "rev-vdW-DF2": [2.44, 2.44, -9.7, -5.3, -2.2], "r²SCAN+rVV10": [2.93, 2.93, -14.9, -9.6, -5.9], "optB88-vdW": [2.47, 2.47, -9.9, -5.5, -2.4], "RPBE": [1.69, 1.69, -1.7, 1.3, 3.4], "log10_prefactor": 16.2}], "(CH3)3CNH2*": [{"step": "(CH3)3CNH2* → (CH3)3CNH2(g)", "rev-vdW-DF2": [0.9, 0.9, 8.1, 9.6, 10.6], "r²SCAN+rVV10": [1.12, 1.12, 5.8, 7.7, 9.0], "optB88-vdW": [0.99, 0.99, 7.2, 8.8, 10.0], "RPBE": [-0.03, 0.0, 13.0, 13.1, 13.1], "log10_prefactor": 17.6}, {"step": "(CH3)3CNH2* → CH3C(CH2)(CH3)NH2* + H*", "values": "as above"}]}, "the_precursor_alone": {"about": "One dose and purge of the precursor on the clean face at 400 °C, in rev-vdW-DF2's simulation.", "gases_given_off_less_taken_up_per_nm2": {"[CuCl]3(g)": -1.6, "[CuCl]4(g)": -0.59, "CuCl(g)": -0.21}, "left_on_each_nm2": {"Cl*": 7.4}, "one_of_its_routes": "[CuCl]3(g) → 3 Cu(s) + 3 Cl*", "steps": [{"step": "[CuCl]3(g) → 3 CuCl*", "values": "as above"}, {"step": "CuCl* → Cu* + Cl*", "times": "3", "values": "as above"}, {"step": "Cu* → Cu(s)", "times": "3", "values": "as above"}]}, "by_thermodynamics": {"about": "Each reactant's most favourable overall reaction by itself or with the film, whatever its rate, among the calculated solids and this network's gases, by rev-vdW-DF2's free energy at 300 °C.", "[CuCl]3": {"reaction": "[CuCl]4(g) → 4 CuCl(s)", "electronic energy, and free energy at 200, 300 and 400 °C with each gas at 1 bar, in eV": {"rev-vdW-DF2": [-1.08, -0.29, -0.14, 0.01], "r²SCAN+rVV10": [-1.72, -0.92, -0.77, -0.62], "optB88-vdW": [-1.43, -0.63, -0.48, -0.33], "RPBE": [1.23, 2.03, 2.17, 2.32]}, "agreement": "The functionals disagree on the sign at 300 °C, where they differ by up to 2.94 eV, or 330% of its mean size."}, "(CH3)3CNH2": {"reaction": "(CH3)3CNH2(g) → 5/4 C(s) + 1/2 N2(g) + 11/4 CH4(g)", "electronic energy, and free energy at 200, 300 and 400 °C with each gas at 1 bar, in eV": {"rev-vdW-DF2": [-0.53, -2.19, -2.48, -2.77], "r²SCAN+rVV10": [-0.49, -2.15, -2.44, -2.73], "optB88-vdW": [-0.62, -2.29, -2.58, -2.87], "RPBE": [-0.92, -2.58, -2.88, -3.17]}, "agreement": "The functionals agree on the sign at 300 °C, where they differ by up to 0.44 eV, or 17% of its mean size."}}, "decomposition_in_the_gas": {"method": "Single points in Gaussian bases in our DFT code, on PBE0-D3(BJ) structures, for the single steps that a search with the learned potential OrbMol-v2 found likeliest. Saddles have transition-state theory's rates, and bonds that break without one a ceiling, from rejoining at every collision. The rates are for 10 Pa of the vapour in 100 Pa of N2, and are forward ones alone, so less is lost where the products rejoin. Surfaces, chains and routes of several steps aren't counted, and can be far faster. Against 5 measured rates of silanes' and aluminium alkyls' eliminations at high pressure, the rates were off by a mean factor of 18.1 in ωB97M-V, 19.8 in PBE0-D3(BJ) and 86.0 in r²SCAN-D4. As free-energy barriers, in ωB97M-V, 8 differences between them of over 0.2 eV (0.68 on average) were 29% off, and 100% had the right sign. So ωB97M-V missed our pass mark (tenfold, with differences under 50% off and 85% right in sign). No transition metal's rate was checked, nor the slowing at low pressure. These rates aren't in the simulation.", "[CuCl]3": {"fastest_at_400_°C": "CuCl → Cu + Cl", "doubts": ["These are the rates of the route through single CuCl alone, and neither the vapour's rate nor a ceiling on it: at 300 °C it's mostly oligomers, which may decompose far faster by themselves."], "log10 of the calculated channels' forward rate per second at 200, 300 and 400 °C": {"ωB97M-V": [-45.8, -35.2, -27.9], "PBE0-D3(BJ)": [-34.2, -27.0], "r²SCAN-D4": [-48.6, -37.5, -29.8], "ωB97M(2)": [-47.5, -36.6, -29.0]}, "notes_on_the_results": {"doubts": ["The splitting of Cu2Cl2 or Cu3Cl3 or Cu4Cl4 isn't counted as decomposition. In ωB97M-V, under 0.1% of the formula units in 10 Pa are single CuCl at 100 °C, and under 0.1% at 400 °C. The total lacks their reactions with each other, and the oligomers' own channels."]}}, "(CH3)3CNH2": {"fastest_at_400_°C": "(CH3)3CNH2 → CH3C(CH3)NH2 + CH3", "log10 of a ceiling on the calculated channels' forward rate per second at 200, 300 and 400 °C": {"ωB97M-V": [-17.9, -11.6, -7.0], "PBE0-D3(BJ)": [-16.1, -9.9, -5.6], "r²SCAN-D4": [-13.8, -7.9, -3.9], "ωB97M(2)": [-18.6, -12.3, -7.6], "CCSD(T)": [-18.3, -11.8, -7.1]}}}}, "simulated_growth": {"about": "Simulated every 25 °C. Growth is the metal's atoms a nm² in the last cycle, and counts from 0.15. It's unlimited, as in chemical vapour deposition, if it's over 30 or if a dose of the precursor by itself still deposits over a quarter as much after 200 to 1,900 s of it, on the shared steps, which lack any traps or routes that this cycle's add. That deposit may then still be changing, by tenfold or more. What one reactant deposits otherwise is named at about that share, and etching is a net loss of the metal. Such rates assume an endless supply of gas. Self-limited growth needn't be saturated, since the cycle may clear the residues that stop a reactant by itself. A window is where growth is self-limited, the metal's share of the deposit is within 9 at.% of the film's, the precursor doesn't go on depositing with its residues, and no foreign solid is named. One is named only if it's favoured at the end of every dose (in unlimited growth, of the precursor's), among the elements and the incomplete set of compounds, nearly all binary, that were calculated. The face also has to hold over one atom a nm² of each of its foreign elements, even if only in whole ligands, so a solid may be favoured within a window too. Of several, the one that gains most for each of its atoms is named, though another may be more stable. All four functionals put every checked deposition from a halide, a carbonyl or RuO4 too far uphill, by about half of its enthalpy's mean size, so a lack of growth, or etching, may be false even where they agree.", "doubt": "For this halide the functionals may err downhill. rev-vdW-DF2's enthalpy of 1/4 [CuCl]4(g) → Cu(s) + 1/2 Cl2(g) at 25 °C is 0.72 eV, 28% under ωB97M-V's 1.00 (which uses the metal's measured sublimation), and optB88-vdW's is near it. So their growth, above all by the precursor alone, may be false or begin too cold. In rev-vdW-DF2 CuCl's dose is over 10,000 times its vapour pressure at 50 °C, so it would probably just condense there. The model doesn't let it, so any growth there may be false.", "rev-vdW-DF2": {"outcomes": {"50 to 475 °C": "no growth of Cu", "500 to 650 °C": "unlimited growth"}, "°C": [100, 150, 200, 250, 300, 350, 400], "Cu in a cycle": [0, 0, 0, 0, 0, 0, 0.0056], "Cu from the precursor alone": [0, 0, 0, 0, 0, 0, 0.013], "at_400_°C_where_the_cycles_give_no_growth": {"left_on_each_nm2": {"Cl*": 7.6}, "most_limiting_step": "2 Cl* → Cl2(g), in the dose and purge of [CuCl]3. Its barrier on the bare face is 3.93 eV. Made ten times faster both ways, it raises the growth a few cycles later from 0.0056 to 0.032, the most of 3 tried that pile up no residue. Over the last 20 of 200 more cycles the mean growth is 0.032 with that haste, and 0.0056 without."}}, "r²SCAN+rVV10": {"outcomes": {"50 to 500 °C": "no growth of Cu", "525 to 650 °C": "unlimited growth"}, "°C": [100, 150, 200, 250, 300, 350, 400], "Cu in a cycle": [0, 0, 0, 0, 0, 0, 0], "Cu from the precursor alone": [0, 0, 0, 0, 0, 0, 0], "at_400_°C_where_the_cycles_give_no_growth": {"left_on_each_nm2": {"Cl*": 7.8}, "most_limiting_step": "The face is still slowly filling with Cl, of which the doses remove less than they bring."}}, "optB88-vdW": {"outcomes": {"50 to 500 °C": "no growth of Cu", "525 to 650 °C": "unlimited growth"}, "°C": [100, 150, 200, 250, 300, 350, 400], "Cu in a cycle": [0, 0, 0, 0, 0, 0, 0], "Cu from the precursor alone": [0, 0, 0, 0, 0, 0, 0], "at_400_°C_where_the_cycles_give_no_growth": {"left_on_each_nm2": {"Cl*": 7.6}, "most_limiting_step": "2 Cl* → Cl2(g), in the dose and purge of [CuCl]3. Its barrier on the bare face is 3.95 eV. Made ten times faster both ways, it raises the growth a few cycles later from 0.0016 to 0.013, the most of 4 tried that pile up no residue. Over the last 20 of 200 more cycles the mean growth is 0.013 with that haste, and 0.0016 without."}}, "RPBE": {"outcomes": {"50 to 650 °C": "no growth of Cu"}, "°C": [100, 150, 200, 250, 300, 350, 400], "Cu in a cycle": [0, 0, 0, 0, 0, 0, 0], "Cu from the precursor alone": [0, 0, 0, -0.013, 0, 0, 0], "at_400_°C_where_the_cycles_give_no_growth": {"left_on_each_nm2": {}, "most_limiting_step": "Cl* → Cl(g), in the dose and purge of [CuCl]3. Its barrier on the bare face is 2.82 eV. Made ten times faster both ways, it raises the growth a few cycles later from 7.1e-06 to 5.2e-05, the most of 5 tried that pile up no residue. Over the last 20 of 200 more cycles the mean growth is 5.2e-05 with that haste, and 7.1e-06 without."}}, "rev-vdW-DF2, if every adsorbate crowds every other": {"50 to 475 °C": "no growth of Cu", "500 to 650 °C": "unlimited growth"}, "rev-vdW-DF2, if a metal atom can join or leave the film with one halogen, as at a kink": {"50 to 475 °C": "no growth of Cu", "500 to 650 °C": "unlimited growth"}}, "one_simulated_cycle": {"about": "Cycle 18 of rev-vdW-DF2's simulation at 400 °C, on each nm². Only the largest amounts are given.", "doses": [{"dose": "[CuCl]3", "gases_given_off_less_taken_up": {"CuCl(g)": -0.094}, "left_after_its_purge": {"Cl*": 7.7}}, {"dose": "(CH3)3CNH2", "gases_given_off_less_taken_up": {"CuCl(g)": 0.09}, "left_after_its_purge": {"Cl*": 7.6}}]}, "simulated_window_up_to_400_°C": {"rev-vdW-DF2": "none", "r²SCAN+rVV10": "none", "optB88-vdW": "none", "RPBE": "none", "agreement": "No functional has one.", "rev-vdW-DF2, if every adsorbate crowds every other": "none", "rev-vdW-DF2, if a metal atom can join or leave the film with one halogen, as at a kink": "none"}}